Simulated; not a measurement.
{"formula": "Sn(SCN)F", "space_group": "Pnma", "property": "Raman spectrum", "method": {"name": "harmonic modes at Γ, from force constants by displacements in r²SCAN+rVV10, and Born charges and Raman tensors by perturbation theory in r²SCAN, with Placzek's formula for a powder's areas at 532 nm and 300 K, off resonance", "program": "The DFT code, with our own scripts for the modes, their symmetries and their areas", "known_error": "In our tests on 40 insulators, half of 110 measured Raman lines were met within 1.4%, and nine in ten within 7%; the line of largest area was the one that is measured strongest in 8 of 10 crystals (whose spectra we took from memory), and no efficiency was set against a measured one."}, "notes": ["Strongest means of largest area. Widths aren't calculated, and a narrow line may stand taller.", "Only a few kinds of bond are examined in naming a mode's motion, so it may also stretch others.", "The values leave out spin–orbit coupling.", "The remaining notes are on the crystal's structure and ground state.", "The gap in r²SCAN+rVV10 is typically 20 to 30% too narrow, by our tests."], "caution": "Some of these results are doubtful; see the notes after them.", "structure": {"cell": {"a": 7.601, "b": 4.292, "c": 11.903}, "sites": [["Sn", "4c", 0.1329, 0.25, 0.1013], ["C", "4c", 0.4314, 0.25, 0.8929], ["N", "4c", 0.3145, 0.25, 0.9575], ["S", "4c", 0.0862, 0.25, 0.7002], ["F", "4c", 0.4215, 0.25, 0.5272]], "relaxed_in": "r²SCAN+rVV10", "starting_structure": "a calculated one from the Materials Project"}, "values": {"lines_allowed_by_symmetry": 30, "strongest_line_cm-1": 119, "strongest_line_percent_of_area": 20, "strongest_line_efficiency_1e-9_per_cm_per_sr": 750, "total_efficiency_1e-9_per_cm_per_sr": 3800, "lines": [{"frequency_cm-1": 40, "symmetry": "B1g", "area_percent_of_strongest": null, "kinetic_energy_and_motion": "Sn 95%"}, {"frequency_cm-1": 44, "symmetry": "B3g", "area_percent_of_strongest": null, "kinetic_energy_and_motion": "Sn 96%"}, {"frequency_cm-1": 72, "symmetry": "Ag", "area_percent_of_strongest": 5, "kinetic_energy_and_motion": "Sn 62%, S 19%"}, {"frequency_cm-1": 75, "symmetry": "B2g", "area_percent_of_strongest": "<1", "kinetic_energy_and_motion": "Sn 56%, N 19%"}, {"frequency_cm-1": 82, "symmetry": "B1g", "area_percent_of_strongest": 83, "kinetic_energy_and_motion": "S 91%; shifts SCN groups"}, {"frequency_cm-1": 97, "symmetry": "B3g", "area_percent_of_strongest": 43, "kinetic_energy_and_motion": "S 94%; shifts SCN groups"}, {"frequency_cm-1": 108, "symmetry": "Ag", "area_percent_of_strongest": 23, "kinetic_energy_and_motion": "N 45%, C 18%, Sn 18%; shifts SCN groups"}, {"frequency_cm-1": 110, "symmetry": "B2g", "area_percent_of_strongest": 42, "kinetic_energy_and_motion": "N 35%, S 31%, Sn 29%; turns SCN groups"}, {"frequency_cm-1": 119, "symmetry": "Ag", "area_percent_of_strongest": 100, "kinetic_energy_and_motion": "S 69%, Sn 19%; turns SCN groups"}, {"frequency_cm-1": 123, "symmetry": "B2g", "area_percent_of_strongest": "<1", "kinetic_energy_and_motion": "S 64%, C 16%, N 16%; shifts SCN groups"}, {"frequency_cm-1": 131, "symmetry": "B3g", "area_percent_of_strongest": 32, "kinetic_energy_and_motion": "N 76%, C 19%; turns SCN groups"}, {"frequency_cm-1": 134, "symmetry": "B1g", "area_percent_of_strongest": 36, "kinetic_energy_and_motion": "N 77%, C 17%; turns SCN groups"}, {"frequency_cm-1": 154, "symmetry": "Ag", "area_percent_of_strongest": 5, "kinetic_energy_and_motion": "F 61%, Sn 26%"}, {"frequency_cm-1": 158, "symmetry": "B2g", "area_percent_of_strongest": 1, "kinetic_energy_and_motion": "F 81%"}, {"frequency_cm-1": 168, "symmetry": "B2g", "area_percent_of_strongest": 2, "kinetic_energy_and_motion": "Sn 64%"}, {"frequency_cm-1": 170, "symmetry": "Ag", "area_percent_of_strongest": 17, "kinetic_energy_and_motion": "Sn 45%, F 34%"}, {"frequency_cm-1": 215, "symmetry": "Ag", "area_percent_of_strongest": 48, "kinetic_energy_and_motion": "S 37%, Sn 28%, N 24%; shifts SCN groups"}, {"frequency_cm-1": 220, "symmetry": "B2g", "area_percent_of_strongest": "<1", "kinetic_energy_and_motion": "S 37%, Sn 35%; shifts SCN groups"}, {"frequency_cm-1": 311, "symmetry": "Ag", "area_percent_of_strongest": 1, "kinetic_energy_and_motion": "F 99%; stretches Sn–F"}, {"frequency_cm-1": 312, "symmetry": "B2g", "area_percent_of_strongest": 2, "kinetic_energy_and_motion": "F 98%; stretches Sn–F"}, {"frequency_cm-1": 332, "symmetry": "B1g", "area_percent_of_strongest": "<1", "kinetic_energy_and_motion": "F 98%; stretches Sn–F"}, {"frequency_cm-1": 332, "symmetry": "B3g", "area_percent_of_strongest": "<1", "kinetic_energy_and_motion": "F 99%; stretches Sn–F"}, {"frequency_cm-1": 458, "symmetry": "B1g", "area_percent_of_strongest": "<1", "kinetic_energy_and_motion": "C 75%, N 19%; bends SCN groups"}, {"frequency_cm-1": 460, "symmetry": "B3g", "area_percent_of_strongest": "<1", "kinetic_energy_and_motion": "C 74%, N 20%; bends SCN groups"}, {"frequency_cm-1": 471, "symmetry": "B2g", "area_percent_of_strongest": 2, "kinetic_energy_and_motion": "C 74%, N 20%; bends SCN groups"}, {"frequency_cm-1": 471, "symmetry": "Ag", "area_percent_of_strongest": 5, "kinetic_energy_and_motion": "C 76%, N 18%; bends SCN groups"}, {"frequency_cm-1": 858, "symmetry": "B2g", "area_percent_of_strongest": "<1", "kinetic_energy_and_motion": "N 41%, S 37%, C 22%; stretches C–S"}, {"frequency_cm-1": 863, "symmetry": "Ag", "area_percent_of_strongest": 8, "kinetic_energy_and_motion": "N 41%, S 36%, C 22%; stretches C–S"}, {"frequency_cm-1": 2110, "symmetry": "Ag", "area_percent_of_strongest": 18, "kinetic_energy_and_motion": "C 60%, N 39%; stretches C–N"}, {"frequency_cm-1": 2121, "symmetry": "B2g", "area_percent_of_strongest": 29, "kinetic_energy_and_motion": "C 60%, N 40%; stretches C–N"}], "optical_modes_by_where_symmetry_allows_them": {"Raman": "10Ag + 5B1g + 10B2g + 5B3g", "infrared": "9B1u + 4B2u + 9B3u", "neither Raman nor infrared": "5Au"}, "mean_electronic_permittivity": 4.02}, "ground_state": {"method": "r²SCAN+rVV10", "program": "dft", "energy_above_hull_meV_per_atom": 247, "magnetic_order": "none"}, "notes_on_the_results": {"notes": ["Its lines under 50 cm⁻¹ aren't counted among the strongest, in the shares or in the efficiencies. They lie close to the laser's own line, and their areas go nearly as the inverse square of an unsure frequency. As calculated, and in percent of the strongest line above 50 cm⁻¹, those areas are under 1 at 40 and 134 at 44 cm⁻¹.", "The line at 82 cm⁻¹ is 83% as strong as the strongest, so a small error could make them change places.", "In the vibration at 119 cm⁻¹, with the largest move of an atom taken as 0.1 Å, the first-order changes of length include +0.01 to +0.02 Å for Sn–F (2.22 to 2.36 Å long).", "The polar mode at 43 cm⁻¹ is so soft that a small error in the forces would move it far.", "A separate calculation of its harmonic spectrum, by frozen waves, found no imaginary mode at its own wavevectors."]}, "run_times": {"this_property": ["r²SCAN+rVV10 finite-difference Γ-point phonons with their ground state (20 atoms, 30 k-points): 99 s on 16 vCPUs (AMD EPYC).", "r²SCAN DFPT permittivity and Born charges with their ground state (20 atoms, 30 k-points, further k-points of its own for the field's response): 18 s on 16 vCPUs (AMD EPYC).", "r²SCAN DFPT Raman tensors and χ⁽²⁾ with their ground state (20 atoms, 16 k-points, 84-point k-mesh for the density and further k-points of its own for the field's response): 1.7 min on 16 vCPUs (Intel Xeon).", "Together these used 58 vCPU-minutes."]}}